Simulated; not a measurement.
{"formula": "CoRh12Pt3", "space_group": "P4/mmm", "property": "altermagnetism and spin splitting", "method": {"name": "r²SCAN", "program": "dft", "known_error": "Its classing of a given order agreed with a second analysis for all 137 antiferromagnets in our tests, so it is as sure as the calculated order and structure."}, "notes": ["The values leave out spin–orbit coupling.", "The remaining notes are on the crystal's structure and ground state.", "r²SCAN puts the magnetic metals Cr, Fe and Co too low in energy beside many of their compounds, so one that has been made can seem unstable, most of all where that element is among its competing phases.", "r²SCAN can give a metal moments that are too large, or that the real one lacks, and can choose the wrong order."], "values": {"is_altermagnet": false, "largest_spin_moment_within_a_sphere_μB": 2.3}, "structure": {"cell": {"a": 3.822, "c": 15.233}, "sites": [["Co", "1a", 0, 0, 0], ["Rh", "1c", 0.5, 0.5, 0], ["Rh", "1d", 0.5, 0.5, 0.5], ["Rh", "2h", 0.5, 0.5, 0.2473], ["Rh", "4i", 0, 0.5, 0.1195], ["Rh", "4i", 0, 0.5, 0.3737], ["Pt", "1b", 0, 0, 0.5], ["Pt", "2g", 0, 0, 0.2479]], "relaxed_in": "r²SCAN", "starting_structure": "a calculated one from the Alexandria database"}, "ground_state": {"method": "r²SCAN", "program": "dft", "energy_above_hull_meV_per_atom": 26, "magnetic_order": "antiferromagnetic"}, "notes_on_the_results": {"notes": ["In the calculated order, spins are parallel out to 13.78 Å, and opposed in all of the Co–Co pairs at 15.23 Å and in none at 15.29 Å. The real crystal's pattern can be another.", "It isn't an altermagnet, since a translation takes one spin's atoms to the other's, which makes the two spins' bands the same at every k-point. None of the orders that were searched is one."]}}